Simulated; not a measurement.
{"formula": "BaFe(SO4)2", "space_group": "P-1", "property": "relaxed structure and formation energy", "method": {"name": "r²SCAN+U (U = 2.5 eV on Fe)", "program": "dft", "known_error": "On oxides and halides with a U in our tests, it missed measured formation enthalpies by 0.03 eV per atom and volumes by 1% on average. Its competing phases and elements may have used any of our builds. Put on one zero, their energies agreed within 0.13 meV per atom in nine of ten, but about one magnetic run in fifty ended in another state."}, "notes": ["A learned potential took the relaxation's first steps, and DFT finished it. No distortion of lower symmetry was looked for, except any that an order of spins or orbitals brings, so the crystal may be unstable against one.", "The hull is built from a list of measured and predicted phases of these elements, in the same method. Most of those were relaxed by a learned potential and then loosely by DFT, which in a few left the potential's cell as it was.", "The energies of the metals with a U, and of O₂, F₂ and Cl₂, each have a shift that is fitted to measured formation enthalpies.", "A label such as O1 counts that element's sites, in the structure's order.", "The formation energy is relative to bcc Ba, Fe's fitted energy, orthorhombic S₈ and O₂'s fitted energy.", "Our list of phases has no other structure of this formula, so none was compared.", "Its gap is called direct or indirect in the zone of the magnetic cell, which is twice as large as the crystal's primitive cell and folds its bands.", "In our tests on oxides, the gap in r²SCAN with a U missed measured ones by 0.5 eV on average, and was about as often too wide as too narrow.", "r²SCAN+U can choose the wrong magnetic order, or give one to a crystal that really has none.", "With a U, an order of the d orbitals can distort a crystal far more than it really does."], "caution": "Some of these results are doubtful; see the notes after them.", "structure": {"cell": {"a": 4.974, "b": 4.979, "c": 7.618, "alpha": 89.46, "beta": 89.02, "gamma": 60.33}, "sites": [["Ba", "1a", 0, 0, 0], ["Fe", "1b", 0, 0, 0.5], ["S", "2i", 0.3289, 0.3357, 0.2626], ["O", "2i", 0.0765, 0.6403, 0.321], ["O", "2i", 0.2705, 0.0848, 0.3236], ["O", "2i", 0.3327, 0.3322, 0.0675], ["O", "2i", 0.3678, 0.7191, 0.678]], "relaxed_in": "r²SCAN+U (U = 2.5 eV on Fe)", "before_relaxation": {"source": "a calculated one, made by putting other elements into a structure from the Materials Project or the Crystallography Open Database and relaxing it with the learned potential PET-OMat", "space_group": "P-3", "cell": {"a": 5.107, "c": 7.722}, "sites": [["Ba", "1a", 0, 0, 0], ["Fe", "1b", 0, 0, 0.5], ["S", "2d", "1/3", "2/3", 0.2615], ["O", "2d", "1/3", "2/3", 0.0677], ["O", "6g", 0.0996, 0.3601, 0.3207]]}}, "values": {"formation_energy_eV_per_atom": -2.08, "energy_above_hull_meV_per_atom": 17, "band_gap_eV": 3.49, "gap_is_direct": false, "least_direct_gap_eV": 3.5, "density_g_per_cm3": 3.9, "volume_Å3_per_atom": 13.66, "magnetic_order": "antiferromagnetic", "kind_of_order_is_decided_in_this_method": false, "net_moment_μB_per_formula_unit": 0.0, "dimensions_of_bonding": 3, "is_polar": false, "nearest_neighbours_Å": {"S–O": 1.47, "Fe–O": 2.07, "Ba–O": 2.91}, "neighbours": {"Ba": "12 O at 2.91 to 2.96 Å [distorted BaO₁₂ cuboctahedron]", "Fe": "6 O (2 at 2.07, 2 at 2.14 and 2 at 2.16 Å) [FeO₆ octahedron, angles 83 to 97°]", "S": "4 O (1 at 1.47, 2 at 1.48 and 1 at 1.49 Å)", "O1, O2 and O4": "1 S at 1.47 to 1.48 Å, 1 Fe at 2.07 to 2.16 Å (S–O–Fe 139 to 142°) and 1 Ba at 2.93 to 2.96 Å", "O3": "1 S at 1.49 Å and 3 Ba (1 at 2.91, 1 at 2.92 and 1 at 2.93 Å)"}, "shortest_distances_of_other_pairs_Å": {"Ba–Fe": 3.81}, "lowest_mixture_of_other_formulas": [{"formula": "BaSO4", "space_group": "Pnma", "share_of_atoms": 0.5, "formation_energy_eV_per_atom": -2.551, "structure_is_from": "the Materials Project"}, {"formula": "FeSO4", "space_group": "Cmcm", "share_of_atoms": 0.5, "formation_energy_eV_per_atom": -1.642, "structure_is_from": "the Materials Project"}], "energy_above_that_mixture_meV_per_atom": 17}, "notes_on_the_results": {"notes": ["The lowest orders that were compared lie within 1 meV per magnetic atom of each other, so in this method the crystal would order only below about 10 K, if at all, unless other pairs of spins couple more strongly.", "The crystal's relaxation began in space group P-3 with 12 atoms in the primitive cell, and didn't keep that symmetry.", "Through its 12 O, Ba shares faces with 2 Fe, and edges with 6 Ba and 6 S. Through its 6 O, Fe shares faces with 2 Ba, and corners with 6 S. Through its 4 O, S shares edges with 3 Ba, and corners with 3 Fe.", "The magnetic order is undecided, since the lowest states are too close to rank with confidence.", "The gap depends on the order: in r²SCAN+U and on the same k-points, another state, with a net moment of 4.0 μB per formula unit, has a gap that is 0.10 eV narrower.", "Occupations of the d shells' natural orbitals, out of 1 for each spin, with U = 2.5 eV on Fe: Fe, majority 1.00 × 3, 0.99 × 2 and minority 0.99, 0.10, 0.07, 0.03, 0.02.", "The electrons with a U may settle in several states, and this is the lowest that a search found in this cell. The orbitals with a U have less symmetry than the starting structure, and the atoms were free to follow."]}, "run_times": {"relaxation_and_ground_state": ["r²SCAN+U single point (12 atoms, 75 k-points, spin-polarised): 15 s on 4 vCPUs (Intel Xeon 6975P-C).", "r²SCAN+U search for the lowest filling of the orbitals, 2 runs (12 atoms, 18 k-points, spin-polarised, light settings): 74 s to 4.4 min each on 4 vCPUs.", "r²SCAN+U search for the lowest filling of the orbitals (24 atoms, 8 k-points, spin-polarised, light settings): 11 s on one H100 GPU.", "r²SCAN+U single point, 14 runs: from 8 s (12 atoms, 48 k-points, light settings) to 83 s (24 atoms, 24 k-points, spin-polarised, light settings) on 4 vCPUs, summing to 6.3 min.", "r²SCAN+U single point, 3 runs (spin-polarised): from 10 s (24 atoms, 24 k-points, light settings) to 35 s (12 atoms, 75 k-points) on 16 vCPUs, summing to 60 s.", "r²SCAN+U single point, 2 runs (24 atoms, spin-polarised): 4 s (18 k-points, light settings) and 6 s (128 k-points) on one H100 GPU.", "r²SCAN+U relaxation (12 atoms, 75 k-points, spin-polarised, 13 steps): 84 s on 4 vCPUs (AMD EPYC 9R45).", "r²SCAN+U relaxation, 3 runs (12 atoms, spin-polarised): from 6 s (256 k-points, 2 steps) to 9 s (75 k-points, 14 steps) on one H100 GPU, summing to 22 s.", "r²SCAN+U relaxation (12 atoms, 256 k-points, spin-polarised, 2 steps): 33 s on 16 vCPUs (AMD EPYC).", "r²SCAN+U single point with band energies, 2 runs (24 atoms, 128 k-points, spin-polarised): 23 s (bands at 47 k-points) and 43 s (bands at 131 k-points) on 16 vCPUs.", "Together these used 97 vCPU-minutes and 41 s of an H100."]}}